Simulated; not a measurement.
{"formula": "KH3F4", "space_group": "R-3c", "property": "Bader charges", "method": {"name": "r²SCAN, with Bader's analysis of the density", "program": "our DFT code", "known_error": "In our tests on over 100 crystals, our DFT code's and VASP's mean charges of an element differed by 0.01 e in the median, and by about 0.3 e at most, in perchlorates, where our DFT code's match a calculation with all the electrons."}, "notes": ["A Bader charge is not an oxidation state: in a salt it's usually smaller, and in an alloy it also counts how the atoms share the space.", "Our own script averages the atoms' charges, and gives any maximum of the density on a bond between two like atoms of a non-metal or metalloid to those atoms.", "The remaining notes are on the crystal's structure and ground state.", "The gap of a halide in r²SCAN is typically 25 to 35% too narrow, by our tests."], "values": {"mean_charges_e": {"K": 0.92, "H": 0.75, "F": -0.79}, "mean_basin_volumes_Å3": {"K": 19.3, "H": 0.9, "F": 17.5}}, "structure": {"cell": {"a": 7.437, "c": 11.509}, "sites": [["K", "6b", 0, 0, 0], ["H", "18e", 0.1909, 0, 0.25], ["F", "6a", 0, 0, 0.25], ["F", "18e", 0.3226, 0, 0.25]], "relaxed_in": "r²SCAN", "starting_structure": "a measured one from the Crystallography Open Database"}, "ground_state": {"method": "r²SCAN", "program": "our DFT code", "energy_above_hull_meV_per_atom": 0, "magnetic_order": "none"}, "run_times": {"this_property": ["Our DFT code, r²SCAN single point with Bader charges (16 atoms, 200 k-points): 10 s on 4 vCPUs (Intel Xeon)."]}}